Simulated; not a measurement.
{"formula": "Bi2ZrF11", "space_group": "Ibam", "property": "lattice thermal conductivity", "of": {"temperature_K": 300}, "method": {"name": "harmonic phonons by finite displacements in r²SCAN", "program": "Our DFT code for the forces and phonopy 4.13 for the interpolation, with our own scripts for the force constants and sums", "known_error": "In our tests of r²SCAN, 11 of 136 crystals with a measured structure had an imaginary mode, and in 7 crystals whose lowest mode was at 20i to 73i cm⁻¹, VASP's lay within 9 cm⁻¹ of it."}, "notes": ["The electrons are smeared by 0.15 eV, which weakens any anomaly that comes from the Fermi surface.", "In a metal an imaginary mode can depend on the functional: in our test on a compound without moments, one of about 70i cm⁻¹ in r²SCAN was a real 75 in PBEsol.", "The k-points can move a metal's low modes far: in our tests a denser mesh raised one by half in one metal, and made a large imaginary one real in another.", "The vibrations are calculated without spin–orbit coupling, which can shift them with such heavy atoms."], "caution": "Some of these results are doubtful; see the notes after them.", "values": {"conductivity_W_per_m_K": null}, "structure": {"cell": {"a": 8.164, "b": 10.231, "c": 10.512}, "sites": [["Bi", "8j", 0.1447, 0.316, 0], ["Zr", "4a", 0, 0, 0.25], ["F", "4d", 0.5, 0, 0], ["F", "8j", 0.1299, 0.7153, 0], ["F", "16k", 0.0948, 0.1699, 0.1509], ["F", "16k", 0.1944, 0.0642, 0.363]], "relaxed_in": "r²SCAN", "starting_structure": "a calculated one from the Alexandria database"}, "ground_state": {"method": "r²SCAN", "program": "our DFT code", "energy_above_hull_meV_per_atom": 83, "magnetic_order": "none"}, "notes_on_the_results": {"notes": ["No conductivity was calculated, since the Boltzmann equation needs every phonon to be real.", "The imaginary modes weren't calculated again with more k-points, although too few can make one where the bands are steep.", "There are imaginary modes at 5 of the 5 wavevectors that were calculated. The lowest calculated mode is 195i cm⁻¹ at Γ. It has 99% of its kinetic energy on F. F moves furthest. So the crystal, as calculated, would distort at 0 K, unless zero-point motion prevents it. Heat can make such a structure stable, which harmonic phonons can't show.", "The remaining notes are on the crystal's structure and ground state.", "The ground state's Fermi level lies about 0.6 eV below a gap of about 4.4 eV, with 2 holes between them for every 28 atoms.", "By the formula's charges, its Bi has a partly filled s shell, so in the real crystal those ions may split into two valences and open a gap. In our tests BaBiO₃, SrBiO₃ and BiO₂ were metals with one Bi site, but had gaps in lower forms with two."]}, "run_times": {"this_property": ["Our DFT code, r²SCAN single point, 108 runs: from 25 s (28 atoms, 128 k-points) to 5.5 min (56 atoms, 64 k-points) on 16 vCPUs, summing to 4.1 h.", "phonopy, phonon spectrum and thermal properties from given force constants (28 atoms): 3 s on 4 vCPUs (AMD EPYC).", "phonopy, phonon density of states from given force constants (28 atoms): 2 s on 4 vCPUs (AMD EPYC).", "Together these used 65 vCPU-hours."]}}